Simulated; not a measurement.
{"material": "amorphous SiO₂/largely crystalline HfO₂ with an oxide layer of 75% Zr and 25% Nd", "family": "dipole layers between amorphous silica and largely crystalline hafnia", "design": {"dopant": "Zr", "codopant": "Nd", "share": 25}, "added_cations_1e14_per_cm2": {"Nd": 1.81, "Zr": 5.44}, "method": "Learned potentials made this structure. NEP89 quenched the two films, and PET-MAD relaxed them, and then, with every mass set to 25 u, melted the middle of the stack at 5000 K, held it at 3200 K for 4.5 ps, cooled it to 1400 K in 9 ps and then to 100 K, and relaxed it. r²SCAN in our DFT code at 500 eV (PAW, Γ point, dipole correction) then relaxed it for up to 12 steps, towards 0.12 eV/Å. Atoms tagged 0 stayed where the potentials put them, and those tagged 2 moved as one body. The undoped stacks' and crystalline oxides' values were calculated beforehand in our DFT code, with the same PAW files. A threshold shift is the vacuum step of a blank, which is the same stack with a layer of HfO₂, less this stack's. The learned potential is poor for open 4f shells, so it melted La in place of Nd, and only the DFT relaxation tells the two apart. There Nd is trivalent, with its 4f electrons held in the core, so their levels are left out of the gap.", "check_against_measurements": "This method missed its check: for six elements, differences between mean shifts were 0.32 V off, where 0.25 was allowed and predicting no change gives 0.44. That supports a large change's direction, and not its size. The other quantities are unchecked. No measured shift was compared for Nd. No measured shift was compared for Zr.", "limits": "There is no silicon channel, gate metal or fixed charge, and the layer was put at the interface by hand. The potentials have no explicit long-range electrostatics. PET-MAD's energies favour large dipoles more than r²SCAN's do, so it probably exaggerates differences between layers. The slab's free faces can set its gap. The melt's height is fixed by an assumed volume for each oxide, which the added thickness mostly repeats.", "note": "This is one small glass. Its step scatters from glass to glass by 0.6 to 1.2 V, depending on the layer, so only the mean of many is a prediction. A state's shares are as our DFT code divides it among the atoms, and another division would give other shares.", "caution": "Some of these results are doubtful; see the notes after them.", "zero_of_the_shifts": "The blank only adds HfO₂ to HfO₂, which should shift nothing, yet its vacuum step lies 0.26 ± 0.05 V from that of the stack with no layer, for an unknown cause. So the zero of these shifts is unsure by about that much, and those from the blank were mostly more negative than the measured ones. This layer's mean shift is negative from the blank and positive from the stack with no layer, so the calculation doesn't show which way it moves a threshold.", "threshold_shift_of_all_cells_V": {"mean": -0.208, "standard_error": 0.073, "cells": 128, "mean_from_the_stack_with_no_layer": 0.056}, "r2SCAN": {"vacuum_step_hafnia_less_silica_eV": -0.634, "slab_gap_eV": 4.11, "highest_filled_state_shares": {"O": 0.95, "Si": 0.0, "Hf": 0.0, "Zr": 0.02, "Nd": 0.02}, "lowest_empty_state_shares": {"O": 0.38, "Si": 0.01, "Hf": 0.38, "Zr": 0.23, "Nd": 0.0}, "threshold_shift_V": -0.955, "largest_force_left_eV_per_angstrom": 0.189, "dopants": {"Nd": {"effective_coordination_number": 4.9, "oxygen_bond_angstrom": 2.372, "share_of_its_oxygens_on_Si": 0.5, "share_of_its_oxygens_on_Hf": 0.25}, "Zr": {"effective_coordination_number": 5.63, "oxygen_bond_angstrom": 2.092, "share_of_its_oxygens_on_Si": 0.19, "share_of_its_oxygens_on_Hf": 0.84}}, "Si_O_Si_bridges": 41, "oxygens_on_one_Si": 13, "O_O_bonds": 0}, "structure_from_the_learned_potentials": {"cell_angstrom": [10.5, 10.5, 29.0], "elements": "O Si O O Si O O O O O O O Si Si O O Si Si O O Si O O O O O O Si Si O Si Si O Si Si Si O Si O O O Si Si O O O O O Si Si O O Si Si O O O O O O Si O O O O Si O O O O Si O O O O Hf O O Hf O O O O O O O Hf O O O O O O Hf O O O O Hf O O O Hf Hf O O Hf Hf O O O O O O O O Hf O Hf O Hf Hf O Hf O Hf O Hf O Hf Hf O Hf O O Hf O Hf Hf O O Hf O Hf Zr O O O O Nd O O O Zr Nd O O Zr O O O O O O Zr Zr Zr", "tags": "11101010001001110000010010011111101100010101111100010010000101001011001012222211221111222121212211221211112221111112122212222121211121212221121111111111111111111111111", "positions_angstrom": [[4.111, 5.312, 10.191], [1.864, 7.716, 11.641], [10.327, 1.936, 10.629], [10.174, 3.996, 5.068], [7.692, 2.505, 16.878], [6.128, 1.006, 5.546], [5.354, 1.548, 9.78], [4.032, 7.667, 8.169], [0.287, 7.834, 7.384], [8.171, 8.088, 7.733], [5.744, 10.48, 11.956], [9.475, 1.37, 5.459], [5.433, 10.312, 6.44], [3.243, 4.382, 9.367], [9.833, 8.638, 9.701], [9.151, 10.316, 11.632], [9.619, 8.668, 8.134], [2.504, 10.096, 6.702], [2.319, 4.42, 5.446], [2.261, 8.677, 5.9], [0.765, 8.012, 5.839], [6.963, 6.952, 9.854], [1.303, 0.606, 6.329], [10.314, 9.224, 5.228], [8.469, 7.787, 11.8], [5.412, 8.695, 6.122], [7.575, 3.194, 5.37], [1.93, 4.812, 12.792], [4.711, 0.588, 10.881], [3.212, 3.856, 12.501], [7.334, 6.663, 11.438], [8.841, 1.336, 11.018], [10.167, 4.322, 9.69], [4.936, 7.294, 6.865], [3.32, 2.295, 12.969], [0.566, 3.378, 10.627], [6.409, 2.52, 7.672], [6.594, 1.3, 8.733], [6.242, 6.45, 7.312], [2.043, 3.419, 9.868], [8.523, 5.543, 8.292], [9.585, 8.787, 11.277], [10.264, 0.127, 6.113], [7.947, 1.211, 9.619], [0.63, 3.983, 12.14], [2.972, 8.446, 12.517], [2.866, 0.825, 15.956], [6.122, 7.222, 12.474], [9.132, 2.937, 5.776], [0.816, 5.0, 5.7], [6.099, 10.469, 7.923], [2.211, 7.91, 10.06], [6.217, 2.586, 6.047], [9.75, 4.507, 8.166], [1.869, 6.143, 11.886], [9.269, 3.171, 7.38], [0.504, 5.069, 7.298], [4.152, 6.164, 5.988], [0.719, 6.55, 5.136], [4.227, 9.57, 10.251], [3.755, 4.588, 6.219], [4.611, 2.133, 13.938], [2.544, 9.824, 8.294], [3.454, 4.271, 7.783], [0.463, 8.428, 12.017], [7.463, 6.754, 8.305], [3.498, 1.343, 11.628], [8.171, 2.054, 12.27], [3.888, 0.28, 6.299], [4.923, 3.544, 5.72], [3.282, 8.704, 9.18], [9.679, 10.195, 7.576], [1.082, 9.224, 18.182], [2.756, 2.338, 21.912], [0.03, 2.33, 22.107], [4.16, 7.579, 22.402], [2.788, 0.581, 23.863], [8.04, 0.581, 23.864], [1.03, 2.059, 15.53], [0.614, 2.262, 18.35], [0.024, 5.826, 22.111], [8.034, 4.08, 23.878], [6.169, 2.633, 17.582], [6.273, 5.754, 18.263], [1.971, 1.947, 13.753], [3.722, 5.89, 18.196], [9.407, 4.076, 22.402], [2.784, 4.078, 23.873], [0.349, 0.575, 23.922], [4.923, 8.986, 14.344], [2.747, 5.824, 21.915], [5.262, 0.319, 16.598], [7.997, 5.824, 21.917], [7.73, 5.681, 19.76], [8.007, 2.34, 21.917], [0.031, 9.324, 22.103], [3.902, 7.586, 20.23], [1.349, 7.544, 20.099], [1.498, 2.329, 23.495], [8.037, 7.577, 23.868], [1.171, 6.029, 17.92], [5.595, 7.584, 23.932], [4.879, 8.754, 12.435], [10.316, 0.364, 18.288], [9.159, 0.564, 20.227], [9.034, 9.173, 18.274], [4.16, 4.08, 22.402], [6.749, 2.332, 23.499], [5.276, 9.329, 22.11], [6.56, 0.789, 20.037], [6.593, 3.887, 19.858], [9.933, 2.475, 14.48], [9.181, 7.641, 20.326], [3.887, 4.181, 20.21], [7.375, 5.812, 14.841], [0.345, 7.578, 23.927], [4.98, 4.168, 18.463], [5.6, 0.58, 23.925], [9.412, 7.575, 22.399], [5.593, 4.08, 23.931], [7.775, 9.321, 19.847], [4.166, 0.582, 22.398], [2.785, 7.577, 23.87], [6.744, 5.829, 23.502], [5.281, 2.333, 22.109], [7.877, 2.289, 19.857], [5.273, 5.832, 22.116], [2.45, 9.315, 19.786], [2.754, 9.328, 21.914], [2.486, 5.859, 19.812], [3.804, 9.234, 16.088], [6.726, 7.466, 20.063], [1.497, 9.325, 23.494], [3.769, 9.334, 18.197], [8.006, 9.328, 21.915], [2.29, 2.296, 19.759], [0.343, 4.076, 23.928], [9.417, 0.576, 22.397], [6.747, 9.329, 23.496], [3.833, 0.478, 20.262], [1.365, 4.169, 19.767], [1.493, 5.824, 23.499], [7.931, 8.906, 14.819], [5.12, 0.516, 18.655], [2.533, 5.556, 16.261], [9.145, 5.966, 18.345], [8.705, 3.738, 17.048], [1.331, 0.514, 19.906], [9.156, 3.985, 20.126], [8.347, 4.066, 13.719], [10.411, 0.544, 16.243], [2.727, 7.559, 15.95], [5.367, 7.845, 16.555], [10.362, 7.614, 18.675], [8.648, 0.482, 14.294], [1.898, 5.214, 14.34], [6.257, 9.335, 18.559], [6.604, 7.556, 14.922], [3.783, 2.247, 18.355], [7.291, 2.147, 15.356], [7.78, 5.203, 11.81], [1.164, 3.902, 16.481], [4.085, 4.091, 16.407], [8.354, 1.431, 17.948], [5.265, 7.536, 18.607], [10.43, 4.26, 18.141], [4.522, 2.056, 15.912]]}, "structure_after_r2SCAN": {"cell_angstrom": [10.5, 10.5, 29.0], "elements": "O Si O O Si O O O O O O O Si Si O O Si Si O O Si O O O O O O Si Si O Si Si O Si Si Si O Si O O O Si Si O O O O O Si Si O O Si Si O O O O O O Si O O O O Si O O O O Si O O O O Hf O O Hf O O O O O O O Hf O O O O O O Hf O O O O Hf O O O Hf Hf O O Hf Hf O O O O O O O O Hf O Hf O Hf Hf O Hf O Hf O Hf O Hf Hf O Hf O O Hf O Hf Hf O O Hf O Hf Zr O O O O Nd O O O Zr Nd O O Zr O O O O O O Zr Zr Zr", "tags": "11101010001001110000010010011111101100010101111100010010000101001011001012222211221111222121212211221211112221111112122212222121211121212221121111111111111111111111111", "positions_angstrom": [[4.029, 5.354, 10.174], [1.894, 7.487, 11.533], [10.381, 1.739, 10.442], [10.174, 3.996, 5.068], [7.724, 2.165, 16.553], [6.128, 1.006, 5.546], [5.388, 1.484, 9.831], [4.032, 7.667, 8.169], [0.287, 7.834, 7.384], [8.171, 8.088, 7.733], [5.83, 10.254, 11.89], [9.475, 1.37, 5.459], [5.433, 10.312, 6.44], [3.222, 4.365, 9.357], [9.911, 8.562, 9.676], [9.2, 10.165, 11.576], [9.619, 8.668, 8.134], [2.504, 10.096, 6.702], [2.319, 4.42, 5.446], [2.261, 8.677, 5.9], [0.765, 8.012, 5.839], [7.016, 6.875, 9.876], [1.303, 0.606, 6.329], [10.314, 9.224, 5.228], [8.664, 7.577, 11.758], [5.412, 8.695, 6.122], [7.575, 3.194, 5.37], [1.9, 4.644, 12.629], [4.77, 0.475, 10.92], [3.282, 3.813, 12.357], [7.523, 6.448, 11.41], [8.9, 1.182, 10.915], [10.199, 4.218, 9.665], [4.936, 7.294, 6.865], [3.641, 2.35, 12.961], [0.596, 3.189, 10.514], [6.409, 2.52, 7.672], [6.594, 1.3, 8.733], [6.242, 6.45, 7.312], [2.085, 3.301, 9.793], [8.523, 5.543, 8.292], [9.709, 8.65, 11.252], [10.264, 0.127, 6.113], [7.976, 1.104, 9.544], [0.688, 3.653, 12.067], [3.142, 7.931, 12.399], [2.766, 0.188, 15.744], [6.308, 6.978, 12.438], [9.132, 2.937, 5.776], [0.816, 5.0, 5.7], [6.099, 10.469, 7.923], [2.174, 7.814, 9.967], [6.217, 2.586, 6.047], [9.75, 4.507, 8.166], [1.627, 5.913, 11.656], [9.269, 3.171, 7.38], [0.504, 5.069, 7.298], [4.152, 6.164, 5.988], [0.719, 6.55, 5.136], [4.18, 9.505, 10.263], [3.755, 4.588, 6.219], [5.024, 2.169, 13.771], [2.544, 9.824, 8.294], [3.454, 4.271, 7.783], [0.613, 8.386, 11.991], [7.463, 6.754, 8.305], [3.595, 1.25, 11.724], [8.246, 1.912, 12.147], [3.888, 0.28, 6.299], [4.923, 3.544, 5.72], [3.247, 8.676, 9.166], [9.679, 10.195, 7.576], [1.032, 8.796, 17.971], [2.706, 1.859, 21.651], [-0.02, 1.851, 21.846], [4.11, 7.1, 22.141], [2.738, 0.102, 23.602], [7.99, 0.103, 23.602], [1.059, 1.649, 15.54], [0.746, 1.778, 17.833], [-0.026, 5.347, 21.85], [7.984, 3.602, 23.617], [6.169, 2.409, 17.05], [6.253, 5.309, 18.0], [2.598, 2.072, 14.181], [3.694, 5.471, 17.967], [9.357, 3.598, 22.141], [2.734, 3.599, 23.612], [0.3, 0.096, 23.661], [4.992, 8.677, 14.157], [2.698, 5.345, 21.654], [5.203, -0.004, 16.336], [7.948, 5.345, 21.656], [7.681, 5.225, 19.494], [7.957, 1.861, 21.656], [-0.019, 8.846, 21.842], [3.846, 7.124, 19.982], [1.293, 7.098, 19.872], [1.448, 1.85, 23.233], [7.987, 7.098, 23.606], [1.141, 5.626, 17.739], [5.546, 7.105, 23.671], [5.006, 8.463, 12.273], [10.275, -0.073, 18.051], [9.116, 0.102, 19.961], [8.986, 8.743, 18.026], [4.11, 3.602, 22.141], [6.699, 1.853, 23.238], [5.227, 8.85, 21.849], [6.508, 0.326, 19.734], [6.549, 3.402, 19.543], [10.256, 1.991, 14.179], [9.125, 7.183, 20.069], [3.841, 3.681, 19.928], [7.521, 5.452, 14.665], [0.296, 7.099, 23.666], [4.952, 3.742, 18.143], [5.55, 0.102, 23.664], [9.362, 7.096, 22.138], [5.543, 3.602, 23.67], [7.719, 8.862, 19.58], [4.116, 0.104, 22.137], [2.735, 7.098, 23.608], [6.694, 5.351, 23.241], [5.231, 1.854, 21.848], [7.819, 1.833, 19.622], [5.224, 5.353, 21.855], [2.396, 8.872, 19.542], [2.705, 8.849, 21.653], [2.441, 5.412, 19.565], [3.767, 8.822, 15.831], [6.675, 7.006, 19.801], [1.447, 8.846, 23.233], [3.738, 8.872, 17.962], [7.957, 8.849, 21.654], [2.334, 1.848, 19.473], [0.293, 3.597, 23.667], [9.367, 0.098, 22.136], [6.697, 8.85, 23.235], [3.777, 0.04, 20.0], [1.336, 3.67, 19.475], [1.443, 5.346, 23.237], [8.029, 8.536, 14.683], [5.058, 0.008, 18.369], [2.478, 5.212, 16.057], [9.113, 5.516, 18.112], [8.797, 3.362, 16.653], [1.287, 0.123, 19.639], [9.117, 3.507, 19.856], [8.565, 3.699, 13.616], [10.32, 0.075, 16.011], [2.65, 7.204, 15.771], [5.34, 7.375, 16.301], [10.316, 7.182, 18.436], [8.817, 0.092, 14.129], [1.819, 5.082, 14.143], [6.236, 8.87, 18.266], [6.714, 7.18, 14.745], [3.813, 1.779, 18.042], [7.587, 1.726, 15.022], [8.005, 4.992, 11.731], [1.08, 3.63, 16.206], [3.96, 3.696, 16.203], [8.33, 1.131, 17.711], [5.221, 7.08, 18.334], [10.409, 3.852, 17.874], [4.338, 1.69, 15.625]]}, "notes_on_the_results": {"known_limit": "Where our DFT code holds a lanthanide's 4f shell in the core, it uses pslibrary's PAW files with an added f projector. That projector was set by agreement with VASP, so a repeat in VASP isn't wholly independent. "}, "run_times": ["melt and quench of 2 cells with the learned potential PET-MAD, 64 runs (167 atoms): 2,151 to 5,577 s each on 4 vCPUs (AMD EPYC, Intel Xeon).", "r²SCAN relaxation in our DFT code, 128 runs (167 atoms): 138 to 775 s each on 16 vCPUs (AMD EPYC, Intel Xeon).", "HSE06 single point in our DFT code, 4 runs (167 atoms): 468 to 963 s each on 16 vCPUs (AMD EPYC, Intel Xeon)."]}